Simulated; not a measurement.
{"formula": "Na2B12H12", "space_group": "P2_1/c", "property": "band gap", "method": {"name": "HSE06, without phonons or spin–orbit coupling, but for the values that name the coupling", "program": "dft"}, "notes": ["HSE06's band edges were sought on its k-mesh, at points where the ground state's bands lie at or near their edges, and where its own levels pointed to a narrower gap. So a place that symmetry doesn't fix is usually taken from those bands, and is only rough.", "Coordinates of k are in the reciprocal axes of the conventional cell."], "caution": "The crystal's structure or ground state is in some doubt; see the notes after the results.", "structure": {"cell": {"a": 7.05, "b": 10.478, "c": 9.389, "beta": 132.5}, "sites": [["Na", "4e", 0.1167, 0.1852, 0.4761], ["B", "4e", 0.2098, 0.0278, 0.7799], ["B", "4e", 0.2716, 0.0604, 0.9928], ["B", "4e", 0.2606, 0.6001, 0.4265], ["B", "4e", 0.4196, 0.1546, 0.933], ["B", "4e", 0.4005, 0.6051, 0.3249], ["B", "4e", 0.5012, 0.5515, 0.6712], ["H", "4e", 0.0008, 0.0478, 0.6244], ["H", "4e", 0.1071, 0.0993, 0.9871], ["H", "4e", 0.0906, 0.671, 0.3737], ["H", "4e", 0.3649, 0.2357, 0.3852], ["H", "4e", 0.3319, 0.6793, 0.2011], ["H", "4e", 0.4959, 0.5861, 0.79]], "relaxed_in": "r²SCAN", "starting_structure": "a measured one from the Crystallography Open Database"}, "values": {"band_gap_eV": 6.76, "gap_type": "indirect", "valence_top_at": "near k = (0.3, 0, −0.5)", "conduction_bottom_at": "Γ", "least_direct_gap_eV": 6.83, "least_direct_gap_at": "Γ", "band_gap_with_spin_orbit_eV": 6.76}, "ground_state": {"method": "r²SCAN", "program": "dft", "energy_above_hull_meV_per_atom": 0, "band_gap_eV": 6.05, "magnetic_order": "none"}, "notes_on_the_results": {"notes": ["Spin–orbit coupling doesn't change the gap in r²SCAN on this structure, and so is taken not to change HSE06's.", "The remaining notes are on the crystal's structure and ground state.", "Learned potentials relaxed some other structures of this formula and put them higher, and DFT didn't calculate them, so one may still be lower."], "on_the_method": {"known_error": "In our tests on 19 crystals other than halides to which it gave over 6 eV, HSE06 missed the measured gap, mostly an edge of absorption, by 0.65 eV on average, and was usually too narrow."}}, "run_times": {"this_property": ["HSE06 single point with band energies (52 atoms, 12 k-points, bands at 8 k-points): 40 s on 16 vCPUs (AMD EPYC).", "r²SCAN+SOC single point with band energies (52 atoms, 24 k-points, with a search for the band edges over many further k-points): 23 s on 16 vCPUs (AMD EPYC).", "Together these used 17 vCPU-minutes.", "Of these, the runs added for a study of the band edges with spin–orbit coupling (methods run: r²SCAN+SOC) used 6.1 vCPU-minutes.", "A calculation may also rest on runs that weren't added for it."]}}